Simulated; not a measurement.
{"formula": "K2NiRh2Se6", "space_group": "C2/m", "property": "relaxed structure and formation energy", "method": {"name": "r²SCAN", "program": "dft", "known_error": "On compounds other than oxides and halides in our tests, it missed measured formation enthalpies by 0.06 eV per atom and volumes by 1.6% on average. Its competing phases and elements may have used any of our builds. Put on one zero, their energies agreed within 0.13 meV per atom in nine of ten, but about one magnetic run in fifty ended in another state."}, "notes": ["A learned potential took the relaxation's first steps, and DFT finished it. No distortion of lower symmetry was looked for, except any that an order of spins or orbitals brings, so the crystal may be unstable against one.", "The hull is built from a list of measured and predicted phases of these elements, in the same method. Most of those were relaxed by a learned potential and then loosely by DFT, which in a few left the potential's cell as it was.", "In our tests the cohesive energies of 22 transition metals missed by 0.4 eV per atom on average, and a compound carries its elements' errors in proportion.", "A label such as Se1 counts that element's sites, in the structure's order.", "Our list of phases has no other structure of this formula, so none was compared."], "caution": "Some of these results are doubtful; see the notes after them.", "structure": {"cell": {"a": 6.431, "b": 11.142, "c": 7.746, "beta": 106.71}, "sites": [["K", "4g", 0, 0.17, 0], ["Ni", "2c", 0, 0, 0.5], ["Rh", "4h", 0, 0.3323, 0.5], ["Se", "4i", 0.2679, 0, 0.3324], ["Se", "8j", 0.2205, 0.1609, 0.6665]], "relaxed_in": "r²SCAN", "before_relaxation": {"source": "a calculated one from the Alexandria database", "space_group": "C2/m", "cell": {"a": 6.523, "b": 11.304, "c": 7.779, "beta": 106.89}, "sites": [["K", "4g", 0, 0.1694, 0], ["Ni", "2c", 0, 0, 0.5], ["Rh", "4h", 0, 0.3322, 0.5], ["Se", "4i", 0.2685, 0, 0.3351], ["Se", "8j", 0.2195, 0.1611, 0.6638]]}}, "values": {"formation_energy_eV_per_atom": -0.737, "energy_above_hull_meV_per_atom": 15, "cohesive_energy_eV_per_atom": 3.68, "band_gap_eV": 0.69, "gap_is_direct": false, "least_direct_gap_eV": 0.84, "density_g_per_cm3": 5.1, "volume_Å3_per_atom": 24.16, "magnetic_order": "none", "dimensions_of_bonding": 3, "is_polar": false, "nearest_neighbours_Å": {"Ni–Se": 2.42, "Rh–Se": 2.5, "K–Se": 3.26}, "neighbours": {"K": "6 Se (2 at 3.26, 2 at 3.28 and 2 at 3.29 Å)", "Ni": "6 Se (4 at 2.42 and 2 at 2.44 Å) [NiSe₆ octahedron, angles 84 to 96°]", "Rh": "6 Se (4 at 2.50 and 2 at 2.51 Å) [RhSe₆ octahedron, angles 81 to 98°]", "Se1": "1 Ni at 2.44 Å, 2 Rh at 2.51 Å and 2 K at 3.26 Å", "Se2": "1 Ni at 2.42 Å, 2 Rh at 2.50 Å and 2 K at 3.28 and 3.29 Å"}, "shortest_distances_of_other_pairs_Å": {"K–K": 3.68, "Rh–Rh": 3.7, "Ni–Rh": 3.7}, "lowest_mixture_of_other_formulas": [{"formula": "KRh4Se8", "space_group": "C2/m", "share_of_atoms": 0.525, "formation_energy_eV_per_atom": -0.651, "structure_is_by_analogy": true}, {"formula": "K2Ni3Se4", "space_group": "Fddd", "share_of_atoms": 0.273, "formation_energy_eV_per_atom": -0.746, "structure_is_from": "the Materials Project"}, {"formula": "K2Se2", "space_group": "P-62m", "share_of_atoms": 0.121, "formation_energy_eV_per_atom": -1.119, "structure_is_from": "the Materials Project"}, {"formula": "KRhSe2", "space_group": "P-3m1", "share_of_atoms": 0.081, "formation_energy_eV_per_atom": -0.872, "structure_is_from": "Alexandria"}], "energy_above_that_mixture_meV_per_atom": 15}, "notes_on_the_results": {"notes": ["With a gap as narrow as this crystal's, r²SCAN can put the wrong valley lowest, as it does in Ge.", "Through its 6 Se, Ni shares edges with 6 Rh. Through its 6 Se, Rh shares edges with 3 Ni and 3 Rh. That count leaves out K.", "The formation energy is relative to bcc K, ferromagnetic fcc Ni, fcc Rh and trigonal Se.", "No lower state came from starting with parallel spins.", "The band gap is indirect, from Γ to a point near k = (0.25, 0.74, 0.22). The least direct gap lies at the zone-boundary point k = (0, 0, 0.5). Here k is in the reciprocal axes of the conventional cell.", "At its size, the gap in r²SCAN is typically 20 to 40% too narrow, by our tests, and can be under half the real one."]}, "run_times": {"relaxation_and_ground_state": ["The learned potential PET-OMat, first guess at the structure, which DFT may not use (11 atoms): 11 s on 4 vCPUs (AMD EPYC).", "r²SCAN single point, 5 runs (11 atoms): from 9 s (48 k-points, light settings) to 41 s (180 k-points) on 4 vCPUs (Intel Xeon), summing to 2.3 min.", "r²SCAN relaxation (11 atoms, 84 k-points, 5 steps): 12 s on 16 vCPUs (Intel Xeon).", "r²SCAN single point with band energies, 2 runs (11 atoms, 100 k-points): 8 s (bands at 44 k-points) and 19 s (bands at 167 k-points) on 16 vCPUs (Intel Xeon).", "r²SCAN single point with band energies (11 atoms, 100 k-points, bands at 23 k-points): 24 s on 4 vCPUs (Intel Xeon).", "Together these used 22 vCPU-minutes."]}}